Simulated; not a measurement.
{"formula": "CoRu2Al3", "space_group": "P4/mmm", "property": "Bader charges", "method": {"name": "r²SCAN, with Bader's analysis of the density", "program": "our DFT code", "known_error": "In our tests on over 100 crystals, our DFT code's and VASP's mean charges of an element differed by 0.01 e in the median, and by about 0.3 e at most, in perchlorates, where our DFT code's match a calculation with all the electrons."}, "notes": ["Sites are numbered by element in the order of the structure's list, and are given only where an element's atoms differ by 0.05 e or more.", "A Bader charge is not an oxidation state: in a salt it's usually smaller, and in an alloy it also counts how the atoms share the space.", "Our own script averages the atoms' charges, and gives any maximum of the density on a bond between two like atoms of a non-metal or metalloid to those atoms.", "Electrons between the atoms, as in an electride, count as an atom's unless the density has a maximum there.", "The remaining notes are on the crystal's structure and ground state.", "r²SCAN puts the magnetic metals Cr, Fe and Co too low in energy beside many of their compounds, so one that has been made can seem unstable, most of all where that element is among its competing phases.", "r²SCAN can give a metal moments that are too large, or that the real one lacks, and can choose the wrong order."], "caution": "The crystal's structure or ground state is in some doubt; see the notes after the results.", "values": {"mean_charges_e": {"Co": -1.64, "Ru": -2.2, "Al": 2.02}, "charges_of_unlike_sites_e": {"Al1": 2.08, "Al2": 1.98}, "mean_basin_volumes_Å3": {"Co": 17.5, "Ru": 21.7, "Al": 5.1}}, "structure": {"cell": {"a": 2.945, "c": 8.796}, "sites": [["Co", "1a", 0, 0, 0], ["Ru", "2g", 0, 0, 0.327], ["Al", "1d", 0.5, 0.5, 0.5], ["Al", "2h", 0.5, 0.5, 0.1594]], "relaxed_in": "r²SCAN", "starting_structure": "a calculated one from the Alexandria database"}, "ground_state": {"method": "r²SCAN", "program": "our DFT code", "energy_above_hull_meV_per_atom": 22, "magnetic_order": "antiferromagnetic"}, "notes_on_the_results": {"notes": ["The remaining notes are on the crystal's structure and ground state.", "Another structure of this formula, one built by analogy with a form of NiRu₂Al₃, in space group Cmmm, lies 8 meV per atom below the crystal.", "In its magnetic order, a distortion strains the crystal by up to 0.4%, which is averaged out in the structure that is given."]}, "run_times": {"this_property": ["Our DFT code, r²SCAN single point with Bader charges (12 atoms, 576 k-points, spin-polarised): 58 s on 16 vCPUs (AMD EPYC)."]}}